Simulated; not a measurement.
{"formula": "Cs2PuB2O7", "space_group": "C2/c", "property": "relaxed structure and formation energy", "method": {"name": "r²SCAN", "program": "dft", "known_error": "On compounds of Pa to Cm in our tests, with or without rVV10, it missed over 50 measured formation enthalpies by 0.07 to 0.08 eV per atom and 147 volumes by 2.2% on average."}, "notes": ["A learned potential took the relaxation's first steps, and DFT finished it. No distortion of lower symmetry was looked for, except any that an order of spins or orbitals brings, so the crystal may be unstable against one.", "The values with spin–orbit coupling rest on a further run, with no atom moved and the spins started along c. All the others leave it out. With Pa to Cm we haven't tested the coupling's effect on the formation energy against measurement, and it can differ much between functionals and between programs.", "The hull is built from a list of measured and predicted phases of these elements, in the same method. Most of those were relaxed by a learned potential and then loosely by DFT, which in a few left the potential's cell as it was.", "In our tests the cohesive energies of Th to Cm missed by up to 1 eV per atom.", "The density takes Pu's mass number as 244.", "A label such as O1 counts that element's sites, in the structure's order.", "Our list of phases has no other structure of this formula, so none was compared.", "A partly filled 5f shell has several states in r²SCAN, and a calculation can end in one that is up to 0.1 eV per atom above the lowest, with another gap and another ranking of the magnetic orders.", "The moments on plutonium are the spins alone, without the orbital moment, which opposes the spin and is usually as large or larger. The real moments on plutonium, and their order, may be quite different, or they may vanish.", "Plutonium has no stable isotope, so this crystal is radioactive.", "With spin–orbit coupling a gap in r²SCAN is usually too narrow, so it needn't be nearer the real one than the gap without.", "r²SCAN can choose the wrong magnetic order, or give one to a crystal that really has none."], "caution": "Some of these results are doubtful; see the notes after them.", "values": {"formation_energy_eV_per_atom": -2.593, "energy_above_hull_meV_per_atom": 0, "cohesive_energy_eV_per_atom": 5.67, "band_gap_eV": 1.41, "gap_is_direct": true, "least_direct_gap_eV": 1.41, "density_g_per_cm3": 5.13, "volume_Å3_per_atom": 17.35, "magnetic_order": "ferromagnetic", "kind_of_order_is_decided_in_this_method": false, "net_moment_μB_per_formula_unit": 2.0, "formation_energy_with_spin_orbit_eV_per_atom": -2.625, "band_gap_with_spin_orbit_eV": 1.26, "dimensions_of_bonding": 3, "is_polar": false, "nearest_neighbours_Å": {"B–O": 1.35, "Pu–O": 1.8, "Cs–O": 2.99}, "neighbours": {"Cs": "9 O (8 at 2.99 to 3.28 and 1 at 3.75 Å) [3 more O at 3.95 to 3.98 Å]", "Pu": "6 O (2 at 1.80, 2 at 2.23 and 2 at 2.26 Å, the nearest two 180° apart) [PuO₆ octahedron, uneven bonds]", "B": "3 O (1 at 1.35, 1 at 1.36 and 1 at 1.41 Å)", "O1": "2 B at 1.41 Å (141° apart) and 2 Cs at 3.06 Å", "O2 and O3": "1 B at 1.35 to 1.36 Å, 1 Pu at 2.23 to 2.26 Å and 2 Cs at 3.16 to 3.18 Å", "O4": "1 Pu at 1.80 Å and 4 Cs (1 at 2.99, 2 at 3.28 and 1 at 3.75 Å)"}, "shortest_distances_of_other_pairs_Å": {"Cs–B": 3.51}, "lowest_mixture_of_other_formulas": [{"formula": "Cs2B4O7", "space_group": "P-1", "share_of_atoms": 0.542, "formation_energy_eV_per_atom": -2.551, "structure_is_by_analogy": true}, {"formula": "Cs2Pu2O7", "space_group": "C2/m", "share_of_atoms": 0.458, "formation_energy_eV_per_atom": -2.598, "structure_is_by_analogy": true}], "energy_above_that_mixture_meV_per_atom": -20}, "structure": {"cell": {"a": 13.177, "b": 5.327, "c": 13.332, "beta": 117.17}, "sites": [["Cs", "8f", 0.1009, 0.2166, 0.6504], ["Pu", "4c", 0.25, 0.25, 0], ["B", "8f", 0.0866, 0.2567, 0.3533], ["O", "4e", 0, 0.1691, 0.25], ["O", "8f", 0.1192, 0.4998, 0.8671], ["O", "8f", 0.1321, 0.0782, 0.4354], ["O", "8f", 0.1888, 0.3149, 0.0934]], "relaxed_in": "r²SCAN", "before_relaxation": {"source": "a guess, made by putting other elements into another crystal's structure, and relaxing or resizing it with learned potentials", "space_group": "C2/c", "cell": {"a": 13.507, "b": 5.257, "c": 13.503, "beta": 118.55}, "sites": [["Cs", "8f", 0.0969, 0.2199, 0.6515], ["Pu", "4c", 0.25, 0.25, 0], ["B", "8f", 0.0874, 0.2558, 0.3534], ["O", "4e", 0, 0.1658, 0.25], ["O", "8f", 0.1206, 0.4984, 0.8648], ["O", "8f", 0.1316, 0.0764, 0.4371], ["O", "8f", 0.1942, 0.3193, 0.0958]]}}, "notes_on_the_results": {"notes": ["The lowest orders that were compared lie within 1 meV per magnetic atom of each other, so in this method the crystal would order only below about 10 K, if at all, unless other pairs of spins couple more strongly.", "Through its 6 O, Pu shares corners with 4 B. Through its 3 O, B shares corners with 2 Pu and 1 B (B–O–B 141°). That count leaves out Cs.", "The formation energy is relative to bcc Cs, distorted δ-Pu (not its usual form, antiferromagnetic in r²SCAN, unlike the real metal), α-rhombohedral B and O₂ molecules.", "The relaxed crystal is itself among the listed phases, one built by analogy with a form of Cs₂UB₂O₇.", "The magnetic order is undecided, since the lowest states are too close to rank with confidence.", "The gap depends on the order: in r²SCAN and on the same k-points, another state, with opposed spins and no net moment, has a gap that is 0.10 eV wider.", "The band gap is direct, at Γ. Both edges of the gap belong to the majority spin. The valence bands are as high at the zone-boundary point k = (1, 0, 0), to within 0.01 eV. r²SCAN puts the filled 5f levels of plutonium too high and the empty ones too low, so the real gap may be much wider than r²SCAN's, as it was by 1.5 to 2 eV in our tests of three dioxides. Here k is in the reciprocal axes of the conventional cell."]}, "run_times": {"relaxation_and_ground_state": ["The learned potential PET-OMat, first guess at the structure, which DFT may not use (24 atoms): 11 s on 4 vCPUs (AMD EPYC).", "r²SCAN single point, 25 runs (spin-polarised): from 15 s (24 atoms, 36 k-points, light settings) to 5.4 min (96 atoms, 9 k-points, light settings) on 16 vCPUs, summing to 30 min.", "r²SCAN single point, 2 runs (24 atoms, 25 k-points, light settings): 22 s and 55 s (spin-polarised) on 4 vCPUs (Intel Xeon).", "r²SCAN relaxation (24 atoms, 25 k-points, spin-polarised, 11 steps): 3.2 min on 16 vCPUs (Intel Xeon).", "r²SCAN single point with band energies, 3 runs (24 atoms, spin-polarised): from 45 s (25 k-points, bands at 14 k-points) to 2.7 min (120 k-points, bands at 24 k-points) on 16 vCPUs (Intel Xeon), summing to 5.9 min.", "r²SCAN+SOC single point with band energies, 2 runs (24 atoms, 25 k-points): 3.5 min (bands at 14 k-points) and 45 min (with a search for the band edges over many further k-points) on 16 vCPUs (Intel Xeon).", "Together these used 23 vCPU-hours."]}}